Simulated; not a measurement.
{"formula": "Sc6NiRh", "space_group": "I4/mmm", "property": "orbital make-up of the electronic states", "method": {"name": "r²SCAN, with Löwdin's projections of the states", "program": "our DFT code", "known_error": "In our tests on 61 crystals, our DFT code and VASP agreed within 0.05 eV on a centre and 1 point on a share nine times in ten, but another choice of orbitals often changes a share by 10 to 60% of itself, and typically moves a centre by 0.1 eV, or by 0.3 for an early metal's d and 0.7 for a metal's p."}, "notes": ["Our DFT code projects the states on free atoms' orbitals, made orthogonal by Löwdin's method, and our own script averages over energy, so counts and shares are approximate.", "A shell's centre is the mean energy of the middle 80% of its filled states, over all its element's atoms, and its marks are the means around their 10% and 90% points. Its count includes its share of the bonds, so a formally empty shell has one too.", "Energies are from the Fermi level, and states are counted down to −12 eV, or −17 for Sc 3d. A shell may have gaps between its marks, so its centre is a mean and needn't be a level. Weight in a distant band can pull a mark far out, and the centre too.", "Densities of states are of both spins, and are converged to about 5%, except beside narrow peaks and in dips. Those at the Fermi level are averaged over about 0.1 eV, so beside a steep edge they take in its tail.", "The rest of the states lies in shells that aren't named, such as most elements' outer s, or in no orbital, as between the atoms. Most metals' empty p shells aren't projected on, so their neighbours' counts and shares take in part of that weight.", "The d shell of Sc is wide enough to take in part of the neighbours' states, so its weight in the filled states and at the Fermi level can be too high.", "The remaining notes are on the crystal's structure and ground state.", "r²SCAN can give a metal moments that are too large, or that the real one lacks, and can choose the wrong order."], "values": {"filled_shells": {"Sc 3d": {"electrons_per_atom": 1.9, "centre_eV": -1.4, "lower_mark_eV": -3.3, "upper_mark_eV": -0.3}, "Ni 3d": {"electrons_per_atom": 8.9, "centre_eV": -2.08, "lower_mark_eV": -2.9, "upper_mark_eV": -1.2}, "Rh 4d": {"electrons_per_atom": 8.4, "centre_eV": -2.97, "lower_mark_eV": -3.6, "upper_mark_eV": -1.7}}, "states_at_the_fermi_level_per_eV_per_atom": 0.75, "mean_states_per_eV_per_atom_in_ranges_from_the_fermi_level": {"−1.5 to 0 eV": 0.87, "−0.3 to 0 eV": 0.74, "0 to 0.3 eV": 0.74, "0 to 1.5 eV": 1.19}, "shares_at_the_fermi_level_percent": {"Sc 3d": 69, "Ni 3d": 8, "Rh 4d": 5, "the rest": 19}, "states_at_the_fermi_level_per_eV_per_atom_of_its_element": {"Sc 3d": 0.69, "Ni 3d": 0.45, "Rh 4d": 0.27}}, "structure": {"cell": {"a": 4.616, "c": 15.544}, "sites": [["Sc", "4e", 0, 0, 0.2496], ["Sc", "8g", 0, 0.5, 0.098], ["Ni", "2a", 0, 0, 0], ["Rh", "2b", 0, 0, 0.5]], "relaxed_in": "r²SCAN", "starting_structure": "a calculated one from the Alexandria database"}, "ground_state": {"method": "r²SCAN", "program": "our DFT code", "energy_above_hull_meV_per_atom": 72, "magnetic_order": "ferromagnetic"}, "notes_on_the_results": {"notes": ["Within 1.5 eV of the Fermi level the density of states, per eV and atom and averaged over about 0.1 eV, is highest (1.67) at the upper end of that range. Within 1.5 eV of the Fermi level it is lowest (0.60) at −1.45 eV."]}, "run_times": {"this_property": ["Our DFT code, r²SCAN single point with density of states (8 atoms, 8×8×8 k-mesh, 15×15×15 k-mesh for the density of states, spin-polarised): 34 s on 16 vCPUs (AMD EPYC)."]}}